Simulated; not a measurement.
{"material": "amorphous Hf₀.₆Sc₀.₄O₁.₈ on monolayer WSe₂", "family": "amorphous insulators on monolayer channels", "design": {"channel": "WSe2", "host": "Hf", "guest": "Sc", "share": 0.4, "nitrogen": 0}, "what": "band alignment of amorphous Hf₀.₆Sc₀.₄O₁.₈ and monolayer WSe₂, as the mean of 16 stacks", "method": "A stack is periodic, with one perfect trigonal prismatic sheet of 12 formula units between the two faces of a film of the insulator. The film was melted and quenched alone by the learned potential PET-MAD, with every mass set to 25 u, and four hydrogens on each face, which extra anions balance (two H₂O in an oxide). Restraints kept it within 21 Å, the anions apart, and each hydrogen on an anion near its face. That potential, with D3's dispersion, laid the sheet on the film and set the stack's height. Then r²SCAN+rVV10 relaxed its atoms for up to about eight steps at Γ, and r²SCAN at one other k-point lined up the sheet and the film's middle by the potentials at their atoms. The insulator's edges are medians over 6 cells of the glass alone, which PET-MAD quenched and r²SCAN relaxed. They are from PBE0 with 1/ε∞ of exact exchange, in one snapshot of PET-MAD's zero-point and 300 K vibrations. The sheet is cut from the 2H crystal, as r²SCAN+rVV10 relaxes that. Its edges are the free sheet's in HSE06, each moved as spin–orbit coupling moves r²SCAN's. The code is our DFT code, but for the crystal, the spin–orbit shifts and the glass's ε∞, which are VASP's. The optical permittivity is from r²SCAN in VASP.", "check_against_measurements": {"summary": "This method failed its check, against 20 barriers for holes by photoemission on MoS₂ and WS₂ of one or more layers. A change of insulator was 1.31 eV off (root mean square), where 0.5 was allowed and predicting no change gives 1.28. The values were 1.0 eV off, and the worst, one each of TiO₂ and ZnO, 2.5 eV. Three changes of channel on silica were 0.95 eV off, against 0.57. Six conduction edges by internal photoemission were from 0.4 eV too low to 1.4 eV too high. These figures are from before hydrogen was tethered to the anions in the melt. The channel's gap, which the barrier for electrons subtracts, is unchecked, as are the density, the permittivity and the bonds.", "properties": {}}, "caveats": ["The barriers rest on the dipoles of the film's faces, which the potential and the assumed amount of hydrogen set, and the standard errors leave that out. The potential feels no long-range field, and nothing keeps a film unpolarised. So a stack's barriers are for the film's middle, between faces whose own can differ by 2 eV. An insulator that is grown on a sheet may meet it quite differently, and its screening of the sheet's gap isn't included.", "A stack has a gap if r²SCAN gives it over 0.3 eV at its one k-point. The others are averaged in, and the mean is unsound if they are the majority.", "By our own rule, a cell is partly crystallised if its cations' strongest Bragg peak is over half a perfect crystal's. Glassy ones have 0.15 to 0.4 of it, and some lie between.", "The hybrid's gaps of these glasses can miss those of real films by about 2 eV either way. Silica's is 9.9 eV against a measured 8.9 (Afanas'ev and Stesmans, 2000).", "The quick quench leaves defects in some films, such as molecules of water, or silicon with under four anions."], "percent_of_stacks_with_a_gap": 100.0, "channel_gap_ev": 1.763, "values": {"electron_barrier_ev": 1.854, "hole_barrier_ev": 2.458, "insulator_gap_ev": 6.074, "density_g_cm3": 7.008, "optical_permittivity": 4.088}, "standard_errors_of_sampling": {"electron_barrier_ev": 0.083, "hole_barrier_ev": 0.089, "insulator_gap_ev": 0.075, "density_g_cm3": 0.077, "optical_permittivity": 0.038}, "standard_deviation_between_stacks_ev": 0.291, "with_the_glass_edges_from": {"r2scan": {"electron_barrier_ev": 1.174, "hole_barrier_ev": 1.522}, "hse06": {"electron_barrier_ev": 1.663, "hole_barrier_ev": 2.215}, "dielectric_dependent_pbe0_at_rest": {"electron_barrier_ev": 2.008, "hole_barrier_ev": 2.558}}, "partly_crystallised_but_counted_with_the_rest": {"stacks": "0 of 16", "cells_of_the_glass": "0 of 6"}, "estimate_for_four_sheets": {"how": "No such stack was calculated. Four free sheets' edges are placed by the potentials at their outermost sheet's atoms, in the monolayer's line-up. They are from a 6×6 k-mesh, which can widen the gap by about 0.1 eV.", "electron_barrier_ev": 1.97, "hole_barrier_ev": 2.515, "channel_gap_ev": 1.59}, "definitions": "The barrier for holes is the channel's valence edge less the insulator's, and that for electrons is the insulator's conduction edge less the channel's. By our own rule, the glass's valence edge passes over one filled level for every 20 anions, which in oxides usually puts it 0.2 to 0.7 eV under the highest, and with nitrogen can put it further. Its conduction edge passes over up to as many empty levels that are spread over fewer than ten atoms.", "run_times": ["r²SCAN and HSE06 on the channel in our DFT code, 2 runs (3 to 12 atoms): 24 to 45 s each on 16 vCPUs (AMD EPYC, Intel Xeon).", "melt, quench and vibrations of the glass with PET-MAD, 6 runs (98 atoms): 1,134 to 1,281 s each on 4 vCPUs (Intel Xeon).", "r²SCAN relaxation of the glass in our DFT code, 6 runs (98 atoms): 154 to 332 s each on 16 vCPUs (AMD EPYC, Intel Xeon).", "levels of the glass in our DFT code, once with HSE06 and twice with dielectric-dependent PBE0, 6 runs (98 atoms): 350 to 711 s each on 16 vCPUs (AMD EPYC, Intel Xeon).", "melt and quench of the film with PET-MAD, 16 runs (138 atoms): 1,735 to 2,803 s each on 4 vCPUs (AMD EPYC).", "relaxation of the sheet on the film with PET-MAD and D3, 16 runs (174 atoms): 469 to 743 s each on 4 vCPUs (AMD EPYC).", "r²SCAN+rVV10 relaxation of the stack in our DFT code, 16 runs (174 atoms): 105 to 289 s each on 16 vCPUs (AMD EPYC, Intel Xeon)."]}